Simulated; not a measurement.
{"formula": "LiY2PtO6", "space_group": "P2_1/c", "property": "band gap", "method": {"name": "HSE06, without phonons or spin–orbit coupling", "program": "dft", "known_error": "We have no test on such magnets, and in our tests on 44 magnetic insulators of 3d metals HSE06 missed the measured gap by 0.7 eV on average."}, "notes": ["Whether the gap is direct is judged in the zone of the magnetic cell, which is twice as large as the crystal's primitive cell and folds its bands.", "HSE06 with spin–orbit coupling isn't set up here for magnets.", "Spin–orbit coupling, which is left out, may change this gap.", "The remaining notes are on the crystal's structure and ground state.", "The ground state's band edges weren't searched for again with spin–orbit coupling, so its gap with that may be too wide. The ground state's two gaps alone don't show whether spin–orbit coupling has inverted the bands.", "r²SCAN can choose the wrong magnetic order, or give one to a crystal that really has none."], "caution": "Some of these results are doubtful; see the notes after them.", "values": {"band_gap_eV": 1.12, "gap_type": "direct", "least_direct_gap_eV": 1.12, "band_gap_with_spin_orbit_eV": null, "sizes_of_the_largest_moments_within_atomic_spheres_μB": {"Pt": 0.36, "O": 0.12}}, "structure": {"cell": {"a": 5.278, "b": 5.711, "c": 9.067, "beta": 124.25}, "sites": [["Li", "2a", 0, 0, 0], ["Y", "4e", 0.2226, 0.0824, 0.7468], ["Pt", "2d", 0.5, 0, 0.5], ["O", "4e", 0.1316, 0.1854, 0.4419], ["O", "4e", 0.2671, 0.7041, 0.4389], ["O", "4e", 0.3709, 0.0402, 0.2516]], "relaxed_in": "r²SCAN", "starting_structure": "a calculated one from the Alexandria database"}, "ground_state": {"method": "r²SCAN", "program": "dft", "energy_above_hull_meV_per_atom": 29, "band_gap_eV": 0.11, "band_gap_with_spin_orbit_eV": 0.07, "magnetic_order": "antiferromagnetic"}, "notes_on_the_results": {"notes": ["HSE06 can hold up moments and open a false gap in a compound of a 4d or 5d metal that is really a metal, as many ruthenates and molybdates are."]}, "run_times": {"this_property": ["HSE06 single point with band energies, 4 runs (40 atoms, 18 k-points, spin-polarised): from 2.6 min (bands at 9 k-points) to 4.9 min (bands at 17 k-points) on 16 vCPUs (Intel Xeon), summing to 15 min."]}}